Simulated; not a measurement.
{"step": "cyclo[CCCHCHCH]* → CHCHCHCC*", "covered_by": "Si*, 15 in the cell, or 13.0 a nm²", "face": "NiSi(111)", "about": "Part of a network of reactions for the thermal atomic layer deposition of NiSi on itself. The slab was cut from the crystal at rev-vdW-DF2's lattice (a = 5.156, b = 3.364, c = 5.600 Å), and is 8.2 Å thick, with its lowest 57% of atoms held and Ni and Si outermost. In rev-vdW-DF2 it had the lowest surface energy, by only 1 to 3%, of 39 endings of 9 low-index faces that aren't polar, each in its smallest cell, at chemical potentials midway between those of the film's equilibria with its two neighbouring solids. In rev-vdW-DF2's tests of this slab with Cl, CO and an adatom, a finer k-mesh than the energies' moved an energy of adsorption by up to 0.01 eV (0.8%), a wider cell (where the site was the same) by 0.009 eV (0.7%), and more held layers by 0.03 eV (2.3%), where the percentages are of those energies' mean size.", "method": "Plane-wave PAW DFT in our DFT code. rev-vdW-DF2 made the structures and vibrations, from starts that learned potentials proposed, and r²SCAN+rVV10, optB88-vdW and RPBE are single points on those structures. optB88-vdW is close kin to rev-vdW-DF2, so their agreement shows little. RPBE has no dispersion, so it binds large fragments too weakly, to the slab and to each other. A star marks what is adsorbed. Energies are electronic, with no zero-point energy unless they say so. PET-MAD ran with D3 dispersion. The slab is Ni42Si48, with its lowest 51 atoms held, in a cell of 1.16 nm² by 27.5 Å, with a dipole correction. Its k-mesh is 2×2 shifted for structures and 3×3 shifted for energies, which are extrapolated from a Gaussian smearing of 0.2 eV. Each energy had a search for lower electronic states. rev-vdW-DF2's also tested for a magnet, and the other methods have spin only where it found one. In a bond or a structure the slab's atoms are marked (s) and the layer's (l), and z is from the slab's highest atom under the layer alone. Atoms count as bonded within 1.22 times the sum of their covalent radii plus 0.1 Å, and hollows of different stacking aren't told apart. Wavenumbers are with the slab held still, so by the reduced mass the stretch of a bond to one of its atoms is too low, by up to about half where that atom is much the lighter. The layer is held still too, so the stretch of a heavy atom's bond to one of its light atoms can be several times too low. The layer serves as the surface. Its atoms stay near their places in the lowest arrangement found in which all touch the slab, and none of the slab's moves by over about 1.8 Å. Each energy is taken against that layer alone. Whatever the equation names is added to the whole layer. Whether such a layer would form, or last at a process's temperature, isn't tested here. Each reactant and product is at its lowest found, in a cell of its own with the whole layer.", "the_layer_alone_in_rev-vdW-DF2": {"copies_by_their_bonds": {"Si to 2 Si": 6, "Si to 2 Ni and 1 Si": 3, "Si to 1 Ni and 2 Si": 3, "Si to 1 Ni and 1 Si": 3}, "contacts_of_bonding_length_between_copies": {"Si–Si": 21}}, "search": "The learned potential PET-MAD began 18 scans and 40 guesses with the bonds half made, and refined the lowest. DFT tried 2 of its lowest paths, and a lower one may exist. Moves between sites are taken to be faster than the step.", "known_errors": ["Against 15 barriers of small molecules on Ru, Rh, Ir and NiAl, derived from measurements (three are those of functionals that match molecular beams, one of them RPBE), the mean absolute error was 0.41 eV (46% of the mean size) in rev-vdW-DF2, 0.50 (55%) in r²SCAN+rVV10, 0.35 (39%) in optB88-vdW and 0.16 (18%) in RPBE. On average rev-vdW-DF2 put the 7 from the gas 0.56 eV (77%) too low, the 5 splittings on the surface 0.29 eV (31%) too low and the 3 recombinations 0.28 eV (22%) too high. In rev-vdW-DF2, 29 differences between them of over 0.2 eV (0.87 on average) were 58% off, and 86% had the right sign. So rev-vdW-DF2 missed our pass mark (0.2 eV and 25%, with differences under 50% off and 85% right in sign). RPBE met it. Trends between faces are barely tested. No measured case had a halogen, a precursor or a large ligand, or was on Mo or a silicide.", "That check is of clean faces. Among spectators only two values were checked, water's binding among O on Ru and CO's barrier to burning among O on Rh (with 0.44 of a layer, against the measured 0.5), and the mean absolute error was 0.18 eV (20% of the mean size) in rev-vdW-DF2, 0.33 (37%) in r²SCAN+rVV10, 0.18 (21%) in optB88-vdW and 0.27 (30%) in RPBE. These are too few for a pass.", "A lower arrangement may exist. A fragment that is no step's reactant has seldom had such a start.", "Of 161 random states and tops on covered faces, a search twice as long from another seed found one lower by over 0.1 eV for 29 (18%), by 1.12 eV at most, and only a higher one for 25. It found one for 1 of the 2 that had none.", "In 14 random cases with no spin in the narrower cells, VASP's r²SCAN+rVV10 gave the saddles' heights over their two ends within 0.008 eV of this program's on average (1.0% of their mean size), and 0.04 eV at worst."], "outcome": "The top is a saddle that was converged on DFT's forces, with a negative curvature along its mode. DFT relaxations from its two sides gave the structures before and after it. Those could stop at 0.05 eV/Å, so either may be a shelf and no true minimum.", "top_above_the_reactants_eV": {"covered": {"rev-vdW-DF2": 2.21, "r²SCAN+rVV10": 2.37, "optB88-vdW": 2.06, "RPBE": 2.21, "range": "0.31 eV, 14% of their mean size (0.31 eV without RPBE)"}, "clean": {"rev-vdW-DF2": 2.16, "r²SCAN+rVV10": 2.22, "optB88-vdW": 2.11, "RPBE": 2.29}}, "top_above_the_products_eV": {"covered": {"rev-vdW-DF2": 1.14, "r²SCAN+rVV10": 1.24, "optB88-vdW": 1.04, "RPBE": 1.03, "range": "0.21 eV, 19% of their mean size (0.20 eV without RPBE)"}, "clean": {"rev-vdW-DF2": 1.45, "r²SCAN+rVV10": 1.55, "optB88-vdW": 1.41, "RPBE": 1.3}}, "reaction_energy_eV": {"covered": {"rev-vdW-DF2": 1.07, "r²SCAN+rVV10": 1.14, "optB88-vdW": 1.02, "RPBE": 1.18, "range": "0.16 eV, 15% of their mean size (0.12 eV without RPBE)", "signs": "agree"}, "clean": {"rev-vdW-DF2": 0.7, "r²SCAN+rVV10": 0.67, "optB88-vdW": 0.69, "RPBE": 0.99}}, "rise_of_the_top_from_the_clean_face_eV": {"rev-vdW-DF2": 0.21, "r²SCAN+rVV10": 0.46, "optB88-vdW": 0.02, "RPBE": 0.18, "range": "0.44 eV, 202% of their mean size (0.44 eV without RPBE)", "signs": "too near zero to tell"}, "rates": {"about": "By transition-state theory, at kT/h over the highest in free energy of the top and the two sides, with no tunnelling, diffusion or count of equivalent paths. Where two fragments meet, a constant is per site, and is to be multiplied by both coverages. The adsorbate's atoms vibrate harmonically on a rigid slab, with imaginary modes and those under 50 cm⁻¹ raised to that, which understates the entropy of what is loosely bound. They leave out the layer's own vibrations and the entropy of its arrangements.", "°C": [200, 300, 400], "forward": {"rev-vdW-DF2_zero_point_change_to_the_top_eV": -0.1, "rev-vdW-DF2_prefactor_over_the_top_at_300_°C_per_s": "6.2e+12", "log10_rate_constant_per_s": {"rev-vdW-DF2": [-9.7, -5.7, -2.9], "r²SCAN+rVV10": [-11.5, -7.2, -4.2], "optB88-vdW": [-8.2, -4.5, -1.9], "RPBE": [-9.8, -5.8, -3.0], "range": [3.3, 2.7, 2.3], "range_without_RPBE": [3.3, 2.7, 2.3]}}, "backward": {"rev-vdW-DF2_zero_point_change_to_the_top_eV": -0.06, "rev-vdW-DF2_prefactor_over_the_top_at_300_°C_per_s": "5.0e+12", "log10_rate_constant_per_s": {"rev-vdW-DF2": [1.1, 3.2, 4.6], "r²SCAN+rVV10": [0.1, 2.4, 3.9], "optB88-vdW": [2.2, 4.0, 5.4], "RPBE": [2.3, 4.1, 5.5], "range": [2.2, 1.7, 1.6], "range_without_RPBE": [2.1, 1.6, 1.5]}}}, "in_rev-vdW-DF2": {"apart": {"cyclo[CCCHCHCH]*": "C to 2 Si; C to 1 Si", "CHCHCHCC*": "C to 2 Si; C to 1 Si (×2)"}, "along_the_path": {"before": {"eV_against_the_top_on_the_structures_mesh": -2.14, "parting_C1–C7_Å": 1.48, "bonded": "C to 2 Si; C to 1 Si"}, "top": {"eV_against_the_top_on_the_structures_mesh": 0.0, "parting_C1–C7_Å": 2.16, "bonded": "C to 2 Si; C to 1 Si (×2)"}, "after": {"eV_against_the_top_on_the_structures_mesh": -1.25, "parting_C1–C7_Å": 2.91, "bonded": "C to 2 Si; C to 1 Si (×2)"}}, "at_the_top": {"bonds_to_the_slab_Å": {"C1–Si(l)": [1.85, 1.86], "C2–Si(l)": [1.88], "C7–Si(l)": [1.9]}, "own_bonds_Å": {"C1–C2": 1.46, "C2–C3": 1.39, "C3–H4": 1.09, "C3–C5": 1.41, "C5–H6": 1.09, "C5–C7": 1.4, "C7–H8": 1.1}, "bader_charge_e": -2.65, "bader_charges_e": {"C1": -1.39, "C2": -0.7, "C3": -0.02, "H4": 0.03, "C5": -0.01, "H6": 0.04, "C7": -0.64, "H8": 0.05}, "work_function_eV": {"the_layer_alone": 4.43, "with_it": 4.12}, "wavenumbers_cm-1": "449i 94 186 249 320 361 460 532 609 691 719 760 843 856 1009 1025 1075 1193 1240 1354 1432 3023 3061 3091", "structure_Å": "C1 0.00 0.00 2.83; C2 -1.29 0.53 3.27; C3 -1.34 1.20 4.49; H4 -2.27 1.61 4.89; C5 -0.11 1.27 5.18; H6 -0.07 1.52 6.24; C7 1.05 0.93 4.47; H8 1.95 0.58 4.99; Si(l) 0.28 -1.59 1.91; Si(l) 1.24 1.37 2.63; Si(l) -2.64 0.39 1.97"}}, "doubts": ["Some of these results are doubtful; see the notes after them."], "notes_on_the_results": {"doubts": ["In rev-vdW-DF2 1 of 5 starts of cyclo[CCCHCHCH]* on the clean face didn't stay as they were. The lowest of those moved an atom of the surface by 1.6 Å, 0.71 eV above the given state.", "The top moves an atom of the slab or the layer by 1.1 Å, so it doesn't simply lie on the face as that was cut.", "The clean face's top moves an atom of the slab by 0.79 Å, so it doesn't simply lie on the face as that was cut."]}, "run_times": ["a search for a fragment's layers with the learned potential PET-MAD (111 atoms): 1,681 s on 16 vCPUs (AMD EPYC).", "anneals by molecular dynamics, and relaxations with a learned potential, and not DFT (105 atoms): 44 s on one shared H100.", "relaxations with a learned potential, and not DFT (105 atoms): 4 s on one shared H100.", "rev-vdW-DF2 relaxation of a slab in our DFT code, 4 runs (105 atoms): 53 to 127 s each on 16 vCPUs (AMD EPYC, Intel Xeon).", "rev-vdW-DF2 single point on a slab in our DFT code, with a search for lower electronic states, 4 runs (105 to 113 atoms): 46 to 740 s each on 16 vCPUs (AMD EPYC, Intel Xeon).", "a search for a fragment's poses with the learned potential PET-MAD (113 atoms): 1,046 s on 16 vCPUs (AMD EPYC).", "a search for a step's saddles with the learned potential PET-MAD (113 atoms): 1,638 s on 16 vCPUs (Intel Xeon).", "rev-vdW-DF2 search for a saddle and its ends in our DFT code, with the learned potential PET-MAD choosing the steps (113 atoms): 977 s on 16 vCPUs (Intel Xeon).", "r²SCAN+rVV10 single point on a slab in our DFT code, with a search for lower electronic states, 2 runs (105 to 113 atoms): 263 to 355 s each on 16 vCPUs (AMD EPYC, Intel Xeon).", "optB88-vdW single point on a slab in our DFT code, with a search for lower electronic states, 2 runs (105 to 113 atoms): 111 to 129 s each on 16 vCPUs (Intel Xeon).", "RPBE single point on a slab in our DFT code, with a search for lower electronic states, 2 runs (105 to 113 atoms): 66 to 123 s each on 16 vCPUs (Intel Xeon).", "rev-vdW-DF2 force constants of an adsorbate by finite differences in our DFT code, 2 runs (113 atoms): 588 to 1,124 s each on 16 vCPUs (Intel Xeon)."]}